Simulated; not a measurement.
{"formula": "TiNb3C4", "space_group": "Cmmm", "property": "orbital make-up of the electronic states", "method": {"name": "r²SCAN, with Löwdin's projections of the states", "program": "our DFT code", "known_error": "In our tests on 61 crystals, our DFT code and VASP agreed within 0.05 eV on a centre and 1 point on a share nine times in ten, but another choice of orbitals often changes a share by 10 to 60% of itself, and typically moves a centre by 0.1 eV, or by 0.3 for an early metal's d and 0.7 for a metal's p."}, "notes": ["Our DFT code projects the states on free atoms' orbitals, made orthogonal by Löwdin's method, and our own script averages over energy, so counts and shares are approximate.", "A shell's centre is the mean energy of the middle 80% of its filled states, over all its element's atoms, and its marks are the means around their 10% and 90% points. Its count includes its share of the bonds, so a formally empty shell has one too.", "Energies are from the Fermi level, and states are counted down to −17 eV. A shell may have gaps between its marks, so its centre is a mean and needn't be a level. Weight in a distant band can pull a mark far out, and the centre too.", "Densities of states are of both spins, and are converged to about 5%, except beside narrow peaks and in dips. Those at the Fermi level are averaged over about 0.1 eV, so beside a steep edge they take in its tail.", "The rest of the states lies in shells that aren't named, such as most elements' outer s, or in no orbital, as between the atoms. Most metals' empty p shells aren't projected on, so their neighbours' counts and shares take in part of that weight."], "values": {"filled_shells": {"Ti 3d": {"electrons_per_atom": 2.7, "centre_eV": -3.72, "lower_mark_eV": null, "upper_mark_eV": -0.9}, "Nb 4d": {"electrons_per_atom": 3.9, "centre_eV": null, "lower_mark_eV": null, "upper_mark_eV": -1.3}, "C 2p": {"electrons_per_atom": 3.3, "centre_eV": -4.26, "lower_mark_eV": -6.1, "upper_mark_eV": -1.8}}, "states_at_the_fermi_level_per_eV_per_atom": 0.36, "mean_states_per_eV_per_atom_in_ranges_from_the_fermi_level": {"−1.5 to 0 eV": 0.25, "−0.3 to 0 eV": 0.31, "0 to 0.3 eV": 0.34, "0 to 1.5 eV": 0.45}, "shares_at_the_fermi_level_percent": {"Nb 4d": 56, "C 2p": 24, "Ti 3d": 16, "the rest": 4}, "states_at_the_fermi_level_per_eV_per_atom_of_its_element": {"Ti 3d": 0.45, "Nb 4d": 0.53, "C 2p": 0.17}}, "structure": {"cell": {"a": 6.293, "b": 8.89, "c": 3.143}, "sites": [["Ti", "2a", 0, 0, 0], ["Nb", "2b", 0.5, 0, 0], ["Nb", "4f", 0.25, 0.25, 0.5], ["C", "4h", 0.2458, 0, 0.5], ["C", "4i", 0, 0.2477, 0]], "relaxed_in": "r²SCAN", "starting_structure": "a calculated one from the Alexandria database"}, "ground_state": {"method": "r²SCAN", "program": "our DFT code", "energy_above_hull_meV_per_atom": 1, "magnetic_order": "none"}, "notes_on_the_results": {"notes": ["Part of Nb 4d lies far down, among the s bands, which pull its lower mark down to −10.4 eV, and can pull its centre too, which comes out at −4.69 eV, so neither is given as a value.", "Part of Ti 3d lies far down, among the s bands, which pull its lower mark down to −8.5 eV, so that isn't given as a value.", "Within 1.5 eV of the Fermi level the density of states, per eV and atom and averaged over about 0.1 eV, is highest (0.67) at the upper end of that range. Within 1.5 eV of the Fermi level it is lowest (0.13) at the lower end of that range."]}, "run_times": {"this_property": ["Our DFT code, r²SCAN single point with density of states (8 atoms, 539 k-points, 3,549-point k-mesh for the density of states): 14 s on 16 vCPUs (AMD EPYC)."]}}